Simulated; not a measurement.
{"title": "On HfF₄(100) with one added HfF₄ unit, one Hf atom takes 2 H in exchange for the surface's halide", "sort": "ligand exchange", "process": "A model of a step in thermal atomic layer etching. Materials and reagents are varied systematically, so this pair needn't be a known or workable etch.", "surface": "HfF₄(100) with one added HfF₄ unit. The reacting atom is the added Hf. As prepared it has 6 F as neighbours, of which 2 F are terminal. But the starting surface here is a rebuilt form that a search found, 0.09 eV below the prepared one in r²SCAN+rVV10, in which the Hf atom has 6 F as neighbours.", "notation": "Each energy is that of its equation's right side less the left, so it's negative where energy is released. What isn't in square brackets is a gas.", "series": [{"series": "On fluorides and fluorinated surfaces, a metal atom takes 2 H in exchange for the surface's halide", "what_changes": "the surface", "here": "HfF₄(100) with one added HfF₄ unit"}, {"series": "On surfaces of HfF₄, a metal atom takes 2 H in exchange for the surface's halide", "what_changes": "the face or the site", "here": "HfF₄(100) with one added HfF₄ unit"}, {"series": "On HfF₄(100) with one added HfF₄ unit, one Hf atom takes 2 of an anionic ligand in exchange for the surface's halide", "what_changes": "the ligand", "here": "H"}, {"series": "On HfF₄(100) with one added HfF₄ unit, one Hf atom takes one H after another", "what_changes": "their number", "here": 2}], "method": {"slab": "The slab was cut from the crystal, at r²SCAN+rVV10's lattice, as a stoichiometric and nonpolar one whose ending the learned potential PET-MAD chose. Both its sides were relaxed in r²SCAN+rVV10 before its lowest atoms were held. One formula unit was then put on top, in the lowest place that the potential found, as a model of a rough surface. A search with that potential then led to a lower form of its top, which DFT confirmed and relaxed. For this record DFT relaxed all but the 54 held atoms of the slab's 165 (Hf₃₃F₁₃₂), in a periodic cell of 12.51 by 12.51 Å at 104° (1.52 nm²) that is 35 Å high.", "dft": "Plane-wave PAW DFT in our DFT code, with a cutoff of 570 eV (around which the plane waves fade out), the Γ point alone, Gaussian smearing of 0.02 eV and a dipole correction. Each gas is one molecule in a box, at the same cutoff. Structures were converged on r²SCAN+rVV10's own forces, to 0.03 eV/Å unless a doubt says otherwise, by our optimiser, in which a learned potential only chooses the next point. Each energy is then a single point with a search for lower electronic states, magnetic ones included. The values in HSE06-D3(BJ), rev-vdW-DF2, RPBE and ωB97M-V are such single points on r²SCAN+rVV10's structures, and not those methods' own minima or saddles. RPBE has no dispersion term, so can put a state that dispersion binds, as it does a large adsorbed molecule, far too high.", "search": "Each changed surface was searched with the potential PET-MAD-S 1.6, learned from r²SCAN without spin, with D3(BJ) added, in 192 to 528 relaxations from random starts, short hot dynamics, ligands placed anew and hops of anions. Only forms in which every ligand is whole and bonded to the reacting atom, and no other metal atom has moved by over 1.6 Å, were counted. Those counts include a deeper search, from new starts and with more moves of anions, for the surface with 2 H on its Hf atom and 2 F fewer and the surface without its Hf atom and 4 F. The vacancy was also searched without the limit on moves, which gained 0.1 eV at most. More starts were then made from these states' forms and their relatives' (with other ligands, or more or fewer, on this slab or a like one), and most were first relaxed and ranked with a second learned potential. Such a start led DFT to the given form of [the starting surface] and [the surface with 2 H on its Hf atom and 2 F fewer]. This record's counts and times leave out that ranking, and the starts that weren't kept. Molecules' shapes and spins were searched with the learned potential OrbMol-v2. DFT relaxed the lowest one or few of each, and its own lowest is given. A lower form may exist.", "crystal": "The bulk crystal is HfF₄ in the space group C2/c, relaxed in r²SCAN+rVV10, with a 3×3×4 mesh of k-points."}, "known_errors": ["This sort missed our check against the temperatures at which chlorosilanes and TiCl₄ begin to etch fluoride powders, which tests only an order. Over 17 cases, the energy of an atom's whole removal from one flat face in r²SCAN+rVV10 put 28 of 38 like pairs (74%) in the measured order, where the mark was 75% and chance gives 50%. Those cases rest on seven slabs, and no other ligand or sort of surface was tested.", "A search with twice the effort and another seed led DFT to a form of one of the changed surfaces over 0.1 eV lower in 11 of 46 repeated cases (by up to 1.33 eV). Those repeats were made without any deeper search. On halides, slabs with 1.5 to 2.1 times the atoms changed 12 cases' energies by 0.076 eV on average (2.1% of their mean size), and by at most 0.22. VASP, on the same structures and where it found the same total moments, changed 26 cases' energies by 0.035 eV on average (1.3% of their mean size), and by at most 0.18. A finer k-mesh changed 24 cases' energies by 0.007 eV on average (0.2% of their mean size), and by at most 0.08.", "With two or more ligands on the atom, one search alone can miss a far lower form. ", "Molecules and crystals passed our check of the changes between like cases, against measured or tabulated enthalpies, which include the vibrations that these energies lack. r²SCAN+rVV10's mean errors, with their shares of the enthalpies' mean size, were 0.17 eV (5%) for 19 sublimations of halides, 0.10 eV (9%) for 13 gaseous dimers and adducts, 0.31 eV (33%) for 9 gas reactions that each exchange two to four F for Cl (half of it from InF₃ alone) and 0.33 eV (35%) for 4 reactions that form gaseous acetylacetonates. In the first two groups its values mostly lie above the enthalpies. On r²SCAN+rVV10's structures the four shares were 4, 8, 50 and 52% in HSE06-D3(BJ); 11, 10, 39 and 46% in rev-vdW-DF2; 43, 42, 41 and 53% in RPBE; 4, 5, 35 and 24% in ωB97M-V.", "Energies are electronic ones, extrapolated to no smearing, with no zero-point, thermal or entropy terms and no spin–orbit coupling. They hold for this slab and coverage, and the slab's size wasn't varied for this case.", "These are differences between minima. No barrier was calculated, nor any decomposition of the ligands, and each gas is the one written molecule, though some would condense or form larger ones."], "values": [{"quantity": "energy to take up the last ligand from its acid", "definition": "[the surface with 1 H on its Hf atom and 1 F fewer] + H₂ → [the surface with 2 H on its Hf atom and 2 F fewer] + HF", "eV": {"r²SCAN+rVV10": 2.05, "HSE06-D3(BJ)": 1.69, "rev-vdW-DF2": 1.8, "RPBE": 1.3, "ωB97M-V": 1.98}, "agreement": "The 4 methods with dispersion agree on the sign, and span 0.36 eV, or 18% of r²SCAN+rVV10's value. RPBE, without dispersion, has the same sign as r²SCAN+rVV10."}, {"quantity": "energy for the atom to leave with its ligands", "definition": "[the surface with 2 H on its Hf atom and 2 F fewer] → [the surface without its Hf atom and 4 F] + HfH₂F₂", "eV": {"r²SCAN+rVV10": 2.57, "HSE06-D3(BJ)": 2.23, "rev-vdW-DF2": 1.9, "RPBE": 0.4, "ωB97M-V": 2.42}, "agreement": "The 4 methods with dispersion agree on the sign, and span 0.67 eV, or 26% of r²SCAN+rVV10's value. RPBE, without dispersion, has the same sign as r²SCAN+rVV10."}, {"quantity": "energy for the atom to leave as its plain halide", "definition": "[the starting surface] → [the surface without its Hf atom and 4 F] + HfF₄", "eV": {"r²SCAN+rVV10": 2.21, "HSE06-D3(BJ)": 1.61, "rev-vdW-DF2": 1.27, "RPBE": -0.78, "ωB97M-V": 2.27}, "agreement": "The 4 methods with dispersion agree on the sign, and span 1.00 eV, or 45% of r²SCAN+rVV10's value. RPBE, without dispersion, has the opposite sign to r²SCAN+rVV10."}, {"quantity": "energy of the whole removal from this site", "definition": "[the starting surface] + 2 H₂ → [the surface without its Hf atom and 4 F] + HfH₂F₂ + 2 HF", "eV": {"r²SCAN+rVV10": 6.72, "HSE06-D3(BJ)": 5.71, "rev-vdW-DF2": 5.64, "RPBE": 3.38, "ωB97M-V": 6.46}, "agreement": "The 4 methods with dispersion agree on the sign, and span 1.08 eV, or 16% of r²SCAN+rVV10's value. RPBE, without dispersion, has the same sign as r²SCAN+rVV10."}, {"quantity": "energy of the whole removal from the bulk crystal", "definition": "[one Hf atom's share of the bulk crystal] + 2 H₂ → HfH₂F₂ + 2 HF", "eV": {"r²SCAN+rVV10": 7.23, "HSE06-D3(BJ)": 6.48, "rev-vdW-DF2": 6.35, "RPBE": 4.65, "ωB97M-V": 6.97}, "agreement": "The 4 methods with dispersion agree on the sign, and span 0.88 eV, or 12% of r²SCAN+rVV10's value. RPBE, without dispersion, has the same sign as r²SCAN+rVV10."}, {"quantity": "energy to take up the last ligand from another reagent", "definition": "[the surface with 1 H on its Hf atom and 1 F fewer] + SiH₄ → [the surface with 2 H on its Hf atom and 2 F fewer] + SiH₃F", "eV": {"r²SCAN+rVV10": 0.89, "HSE06-D3(BJ)": 0.69, "rev-vdW-DF2": 0.7, "RPBE": 0.33, "ωB97M-V": 0.88}, "agreement": "The 4 methods with dispersion agree on the sign, and span 0.20 eV, or 22% of r²SCAN+rVV10's value. RPBE, without dispersion, has the same sign as r²SCAN+rVV10."}, {"quantity": "energy of the whole removal from this site by that reagent", "definition": "[the starting surface] + 2 SiH₄ → [the surface without its Hf atom and 4 F] + HfH₂F₂ + 2 SiH₃F", "eV": {"r²SCAN+rVV10": 4.4, "HSE06-D3(BJ)": 3.71, "rev-vdW-DF2": 3.44, "RPBE": 1.43, "ωB97M-V": 4.25}, "agreement": "The 4 methods with dispersion agree on the sign, and span 0.96 eV, or 22% of r²SCAN+rVV10's value. RPBE, without dispersion, has the same sign as r²SCAN+rVV10."}], "notes": ["HSE06-D3(BJ), rev-vdW-DF2 and above all RPBE put the prepared surface below the rebuilt one, which shifts their values wherever only one side is rebuilt.", "In the search for the surface with 1 H on its Hf atom and 1 F fewer, the learned potential met a form 2.01 eV below its own lowest, in which a ligand broke up or bonded to another atom than a metal's, and which DFT didn't calculate. That potential is unreliable where electrons pass to such a metal: it put a hydride on ZrF₄ 2.2 eV lower with its H moved to an F, which in r²SCAN+rVV10 is 2.7 eV higher.", "With 1 H, 1 H lies under the surface, and no way there was calculated. So that state's energy isn't that of binding on top.", "In the search for the surface with 2 H on its Hf atom and 2 F fewer, the learned potential met a form 3.25 eV below the given one, in which a ligand broke up or bonded to another atom than a metal's, and which DFT didn't calculate. That potential is unreliable where electrons pass to such a metal: it put a hydride on ZrF₄ 2.2 eV lower with its H moved to an F, which in r²SCAN+rVV10 is 2.7 eV higher.", "With 2 H, a form with a ligand on a neighbouring atom may lie lower.", "With 2 H, the Hf atom has moved 2.8 Å from its place in the rebuilt surface."], "states": {"about": "All of these are r²SCAN+rVV10's, unless a key names another method. An atom's number is its place in the cell, and a bonded neighbour is any atom within about 1.3 times the sum of the covalent radii. A slab's gap and edges are those of the whole thin slab at its k-points, surface states and underside included, so they aren't the material's own. Where a molecule has no bound empty level, its LUMO is a state of its box. The dipole is the whole cell's, and is positive where its positive end is on top. Numbers differ from state to state. Positions are those of the reacting atom, its ligands and their bonded neighbours, or of the atoms around a vacancy, with the vacuum along +z.", "each": [{"state": "the starting surface", "formula": "Hf₃₃F₁₃₂", "other_starts_relaxed_by_dft_lie_higher_by_eV": [0.09], "bonded_neighbours_Å": {"Hf161": "F165 1.88, F150 1.98, F163 2.03, F162 2.05, F144 2.06, F164 2.07"}, "bonds_that_tie_it_to_the_surface_Å": {"Hf161": [1.98, 2.03, 2.05, 2.06, 2.07]}, "bader_charges_e": {"Hf161": 2.91}, "gap_eV": {"r²SCAN+rVV10": 5.83, "HSE06-D3(BJ)": 7.43}, "band_edges_from_the_vacuum_eV": {"r²SCAN+rVV10": {"highest_filled": -10.15, "lowest_empty": -4.32}, "HSE06-D3(BJ)": {"highest_filled": -11.32, "lowest_empty": -3.89}}, "dipole_e_Å": 0.37, "positions_Å": "F144 2.66 -0.51 17.29; F150 2.11 -2.61 18.68; Hf161 2.89 -0.89 19.29; F162 3.44 1.08 19.09; F163 0.98 -0.21 19.30; F164 4.79 -1.47 18.71; F165 3.14 -1.11 21.14"}, {"state": "the surface with 1 H on its Hf atom and 1 F fewer", "formula": "Hf₃₃HF₁₃₁", "other_starts_relaxed_by_dft_lie_higher_by_eV": [0.18, 0.28, 0.34], "bonded_neighbours_Å": {"Hf161": "F164 1.88, F150 1.97, F162 2.02, F144 2.03, F163 2.05, H165 2.02"}, "bonds_that_tie_it_to_the_surface_Å": {"Hf161": [1.97, 2.02, 2.03, 2.05]}, "ligands'_bonds_to_metal_atoms_Å": ["H: H165–Hf27 2.00, H165–Hf161 2.02"], "rise_from_its_starting_place_Å": -0.12, "bader_charges_e": {"Hf161": 2.84, "H165": -0.57}, "gap_eV": {"r²SCAN+rVV10": 4.63, "HSE06-D3(BJ)": 5.8}, "dipole_e_Å": 0.39}, {"state": "the surface with 2 H on its Hf atom and 2 F fewer", "formula": "Hf₃₃H₂F₁₃₀", "other_starts_relaxed_by_dft_lie_higher_by_eV": [0.12, 0.12, 0.13, 0.17], "bonded_neighbours_Å": {"Hf161": "F163 1.87, F162 2.09, F147 2.09, F150 2.12, F140 2.19, H165 1.93, H164 1.96"}, "bonds_that_tie_it_to_the_surface_Å": {"Hf161": [2.09, 2.09, 2.12, 2.19]}, "ligands'_bonds_to_metal_atoms_Å": ["H: H164–Hf29 1.95, H164–Hf161 1.96", "H: H165–Hf29 2.07, H165–Hf161 1.93"], "rise_from_its_starting_place_Å": -0.05, "bader_charges_e": {"Hf161": 2.67, "H164": -0.51, "H165": -0.5, "sum over the ligands": -1.02}, "gap_eV": {"r²SCAN+rVV10": 4.28, "HSE06-D3(BJ)": 5.34}, "band_edges_from_the_vacuum_eV": {"r²SCAN+rVV10": {"highest_filled": -8.85, "lowest_empty": -4.57}, "HSE06-D3(BJ)": {"highest_filled": -9.5, "lowest_empty": -4.15}}, "dipole_e_Å": 0.19, "positions_Å": "Hf29 5.85 -1.92 16.91; F140 4.31 -3.35 17.06; F147 3.18 -4.90 18.66; F150 2.40 -2.72 18.58; Hf161 4.34 -3.26 19.25; F162 5.67 -4.85 19.00; F163 4.30 -2.87 21.07; H164 6.11 -2.60 18.72; H165 4.52 -1.52 18.44"}, {"state": "H₂", "formula": "H₂", "bonded_neighbours_Å": {"H1": "H2 0.74"}, "bader_charges_e": {"H1": 0.0, "H2": 0.0}}, {"state": "HF", "formula": "HF", "bonded_neighbours_Å": {"H1": "F2 0.92"}, "bader_charges_e": {"H1": 0.72, "F2": -0.72}}, {"state": "the surface without its Hf atom and 4 F", "formula": "Hf₃₂F₁₂₈", "other_starts_relaxed_by_dft_lie_higher_by_eV": [0.29], "bonded_neighbours_Å": {"F144": "Hf24 1.88", "F149": "Hf32 1.87", "F160": "Hf29 1.87", "Hf24": "F144 1.88, F145 1.91, F123 2.11, F118 2.12, F132 2.16, F117 2.19, F133 2.23", "Hf25": "F143 1.87, F133 2.01, F119 2.02, F110 2.02, F124 2.04, F116 2.11", "Hf32": "F149 1.87, F111 2.06, F138 2.06, F135 2.07, F115 2.09, F140 2.13, F137 2.18", "Hf27": "8 F at 2.06 to 2.13"}, "gap_eV": {"r²SCAN+rVV10": 6.04, "HSE06-D3(BJ)": 7.61}, "dipole_e_Å": 0.0, "positions_Å": "Hf24 2.93 2.69 17.87; Hf25 -0.49 0.46 17.83; Hf27 2.47 -0.37 15.09; Hf32 2.19 -4.04 16.97; F144 3.65 1.93 19.43; F149 2.15 -3.84 18.83; F160 5.85 -2.02 18.85"}, {"state": "HfH₂F₂", "formula": "HfH₂F₂", "bonded_neighbours_Å": {"Hf1": "H3 1.83, H2 1.83, F4 1.87, F5 1.87"}, "bader_charges_e": {"Hf1": 2.47, "H2": -0.55, "H3": -0.55, "F4": -0.69, "F5": -0.69}, "homo_lumo_gap_eV": {"r²SCAN+rVV10": 5.05, "HSE06-D3(BJ)": 5.98}, "positions_Å": "Hf1 8.06 8.18 8.09; H2 7.52 9.38 6.81; H3 6.65 7.70 9.14; F4 9.35 9.01 9.17; F5 8.71 6.65 7.23"}, {"state": "HfF₄", "formula": "HfF₄", "bonded_neighbours_Å": {"Hf1": "F5 1.89, F2 1.89, F4 1.89, F3 1.89"}, "bader_charges_e": {"Hf1": 2.78, "F5": -0.69}}, {"state": "SiH₄", "formula": "SiH₄", "bonded_neighbours_Å": {"Si1": "H2 1.48, H4 1.48, H3 1.48, H5 1.48"}, "bader_charges_e": {"Si1": 2.77, "H5": -0.69}}, {"state": "SiH₃F", "formula": "SiH₃F", "bonded_neighbours_Å": {"Si1": "H3 1.48, H2 1.48, H4 1.48, F5 1.60"}, "bader_charges_e": {"Si1": 2.96, "H4": -0.7, "F5": -0.87}}]}, "run_times": ["r²SCAN+rVV10 relaxation in our DFT code, with the learned potential PET-MAD choosing the steps, 15 runs (160 to 165 atoms): 93 to 231 s each on 16 vCPUs (AMD EPYC, AMD EPYC 9755, Intel Xeon).", "r²SCAN+rVV10 single point in our DFT code, with a search for lower electronic states, 15 runs (160 to 165 atoms): 199 to 447 s each on 16 vCPUs (AMD EPYC, AMD EPYC 9755, Intel Xeon).", "search for low forms with the learned potential PET-MAD and D3(BJ), 7 runs (160 to 165 atoms): 3,116 to 6,063 s each on 16 vCPUs (AMD EPYC, Intel Xeon).", "search for low forms with the learned potential PET-MAD and D3(BJ) (165 atoms): 3,298 s on 32 vCPUs (AMD EPYC).", "rev-vdW-DF2 single point in our DFT code, with a search for lower electronic states, 5 runs (160 to 165 atoms): 99 to 232 s each on 16 vCPUs (AMD EPYC, AMD EPYC 9755, Intel Xeon).", "RPBE single point in our DFT code, with a search for lower electronic states, 5 runs (160 to 165 atoms): 76 to 244 s each on 16 vCPUs (AMD EPYC, AMD EPYC 9755).", "HSE06-D3(BJ) single point in our DFT code, with a search for lower electronic states, 3 runs (165 atoms): 26 to 34 s each on one H100.", "ωB97M-V single point in our DFT code, with a search for lower electronic states, 3 runs (165 atoms): 85 to 92 s each on one H100.", "search for a molecule's low forms with the learned potential OrbMol-v2, 6 runs (2 to 5 atoms): 13 to 18 s each on 8 vCPUs (AMD EPYC, Intel Xeon).", "r²SCAN+rVV10 relaxation of a molecule in our DFT code, with the learned potential OrbMol-v2 choosing the steps, 6 runs (2 to 5 atoms): 10 to 37 s each on 16 vCPUs (AMD EPYC).", "r²SCAN+rVV10 single point of a molecule in our DFT code, with a search for lower electronic states, 6 runs (2 to 5 atoms): 32 to 86 s each on 8 vCPUs (AMD EPYC).", "rev-vdW-DF2 single point of a molecule in our DFT code, with a search for lower electronic states, 6 runs (2 to 5 atoms): 16 to 49 s each on 8 vCPUs (AMD EPYC).", "RPBE single point of a molecule in our DFT code, with a search for lower electronic states, 6 runs (2 to 5 atoms): 8 to 29 s each on 8 vCPUs (AMD EPYC).", "HSE06-D3(BJ) single point of a molecule in our DFT code, with a search for lower electronic states, 5 runs (2 to 5 atoms): 19 to 56 s each on 8 vCPUs (AMD EPYC).", "ωB97M-V single point of a molecule in our DFT code, with a search for lower electronic states, 4 runs (2 to 5 atoms): 66 to 215 s each on 8 vCPUs (AMD EPYC).", "HSE06-D3(BJ) single point in our DFT code, with a search for lower electronic states, 2 runs (160 atoms): 26 to 27 s each on one H200.", "ωB97M-V single point in our DFT code, with a search for lower electronic states, 2 runs (160 atoms): 71 to 72 s each on one H200.", "a run of our DFT code that needed more memory (5 atoms): 81 s on 8 vCPUs (AMD EPYC).", "ωB97M-V single point of a molecule in our DFT code, with a search for lower electronic states (5 atoms): 18 s on one H200.", "HSE06-D3(BJ) single point of a molecule in our DFT code, with a search for lower electronic states (5 atoms): 11 s on one H200.", "ωB97M-V single point of a molecule in our DFT code, with a search for lower electronic states (5 atoms): 17 s on one H100.", "r²SCAN+rVV10 single point of the bulk crystal in our DFT code, with a search for lower electronic states (30 atoms): 32 s on 16 vCPUs (AMD EPYC).", "rev-vdW-DF2 single point of the bulk crystal in our DFT code, with a search for lower electronic states (30 atoms): 13 s on 16 vCPUs (AMD EPYC).", "RPBE single point of the bulk crystal in our DFT code, with a search for lower electronic states (30 atoms): 12 s on 16 vCPUs (AMD EPYC).", "HSE06-D3(BJ) single point of the bulk crystal in our DFT code, with a search for lower electronic states (30 atoms): 26 s on one H200.", "ωB97M-V single point of the bulk crystal in our DFT code, with a search for lower electronic states (30 atoms): 43 s on one H200."]}